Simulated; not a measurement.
{"formula": "SrB4O7", "space_group": "Pmn2_1", "property": "lattice thermal conductivity", "of": {"temperature_K": 300}, "method": {"name": "the phonons' Boltzmann equation with three-phonon, four-phonon and isotope scattering, and wave-like tunnelling between branches, on forces from r²SCAN", "program": "The DFT code, phono3py 4.13 and FourPhonon 1.3, with our own scripts for the force constants", "known_error": "Our test against measurement left out runs that failed such a check."}, "notes": ["Wavevectors q are in the reciprocal axes of the conventional cell.", "The remaining notes are on the crystal's structure and ground state.", "The gap in r²SCAN is typically 20 to 30% too narrow, by our tests."], "caution": "Some of these results are doubtful; see the notes after them.", "values": {"conductivity_W_per_m_K": null}, "structure": {"cell": {"a": 10.719, "b": 4.429, "c": 4.238}, "sites": [["Sr", "2a", 0, 0.2117, 0], ["B", "4b", 0.1217, 0.674, 0.4707], ["B", "4b", 0.249, 0.8218, 0.9954], ["O", "2a", 0, 0.7722, 0.5766], ["O", "4b", 0.1355, 0.7266, 0.1346], ["O", "4b", 0.1414, 0.357, 0.5421], ["O", "4b", 0.2223, 0.868, 0.6383]], "relaxed_in": "r²SCAN", "starting_structure": "a measured one from the Crystallography Open Database"}, "ground_state": {"method": "r²SCAN", "program": "dft", "energy_above_hull_meV_per_atom": 0, "magnetic_order": "none"}, "notes_on_the_results": {"notes": ["The conductivity isn't settled, since the mesh of phonons is too coarse for it.", "The solution itself came to 13.4 W/(m K), as a mean over directions. That and the figures below may be far off, and count as no values. The force constants were fitted to the forces in 70 randomly displaced supercells, with Born charges found by perturbation theory with r²SCAN.", "By direction, the solution came to 10.7 W/(m K) along a, 14.9 along b and 14.5 along c.", "The heat capacity is 2.53 MJ/(m³ K). In displacements as large as classical thermal motion's, the cubic forces are 10% of the harmonic ones. The strongest bonds set that figure, which says little of a loosely held atom. Over all the modes, most of which carry little heat, the phonons' widths are on average 0.8% of their frequencies. Four-phonon collisions make 4% of the scattering of those that carry the heat.", "Half of the heat is carried by phonons below 85 cm⁻¹, and nine tenths below 419, in a spectrum that reaches 1342. Half is carried by free paths of over 68 nm, in modes that hold 0.60% of the heat capacity. Half is carried by phonons that are faster than 4.2 km/s, and half by those that live longer than 12 ps. These medians follow whichever modes still carry the heat, so more scattering can raise them.", "By frequency, in steps of 100 cm⁻¹ from zero, the shares of the heat are 54, 18, 10, 8, 5 and 3%, with 4% above 600. By branch, counted from the lowest at each wavevector, the first 6 carry 24, 21, 13, 1, 4 and 0%, and the other 66 together 37%.", "These are the 8 modes with the largest shares of the heat on this mesh of 243 wavevectors, each with its number of equivalent wavevectors, its frequency, speed and lifetime, and their joint share: branch 1 at q = (0, 0, 1/9), ×2, 47 cm⁻¹, 5.0 km/s, 90 ps, 5.0%; branch 1 at q = (0, 1/9, 0), ×2, 45 cm⁻¹, 5.1 km/s, 92 ps, 5.0%; branch 3 at q = (0, 1/9, 0), ×2, 75 cm⁻¹, 8.0 km/s, 36 ps, 4.8%; branch 2 at q = (0, 0, 1/9), ×2, 51 cm⁻¹, 5.5 km/s, 58 ps, 3.9%; branch 2 at q = (0, 1/9, 0), ×2, 47 cm⁻¹, 5.4 km/s, 56 ps, 3.5%; branch 2 at q = (1/3, 0, 0), ×2, 59 cm⁻¹, 5.2 km/s, 37 ps, 3.0%; branch 3 at q = (1/3, 0, 0), ×2, 85 cm⁻¹, 6.8 km/s, 22 ps, 3.0%; branch 3 at q = (0, 0, 1/9), ×2, 81 cm⁻¹, 7.9 km/s, 21 ps, 2.9%. The modes nearest Γ also stand for the longer waves that the mesh misses, so their shares, and those of the lowest frequencies, depend on the mesh.", "It would be 5% higher without four-phonon scattering, 2% higher with one isotope of each element, and the same by relaxation times, which treat every collision as resisting the flow. Tunnelling between modes gives 3% of it, or 0.44 W/(m K), which is left out of the shares of the heat above. Our own correction for the longest sound waves, which phono3py's mesh samples poorly, gives 19% of the conductivity. In grains of 100 nm, whose walls scatter every phonon, it is 7.87 W/(m K), or 59% as much. Of the heat in those grains, tunnelling aside, half is carried below 194 cm⁻¹ and nine tenths below 521, and the lowest three branches carry 33%. With the bulk crystal's tunnelling, the conductivity within such a grain is 6.21 W/(m K) along a, 8.69 along b and 8.71 along c. Tunnelling isn't calculated again for the mean values without four-phonon scattering, with one isotope of each element and in grains, but is held at 0.44 W/(m K).", "By the fitted force constants, the lowest optical mode at Γ is 101 cm⁻¹, moving the atoms mostly along b, with 94% of its kinetic energy on Sr; and the lowest mode of the waves that double the cell, at q = (1/2, 0, 0), is 80 cm⁻¹, moving the atoms mostly along b, with 62% of its kinetic energy on Sr, 28% on O and 10% on B.", "A separate calculation of its harmonic spectrum, by frozen waves, found no imaginary mode at its own wavevectors."]}, "run_times": {"this_property": ["Drawing of randomly displaced supercells: 3 s on 4 vCPUs (AMD EPYC).", "r²SCAN single point, 72 runs: from 7 s (120 atoms, 2 k-points) to 22 s (120 atoms, 2×2×2 k-mesh) on 16 vCPUs (AMD EPYC), summing to 15 min.", "r²SCAN single point, 2 runs (72 atoms, 6 k-points): 21 to 22 s each on 4 vCPUs (AMD EPYC).", "r²SCAN DFPT permittivity and Born charges with their ground state (24 atoms, 60 k-points, further k-points of its own for the field's response): 10 s on 16 vCPUs (AMD EPYC).", "phono3py and FourPhonon, phonon Boltzmann transport with three-phonon scattering and randomly sampled four-phonon processes, after a fit of force constants to given forces (24 atoms, 243 three-phonon q-points): 9.9 min on 16 vCPUs (AMD EPYC).", "Together these used 6.8 vCPU-hours."]}}